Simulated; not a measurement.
{"formula": "Sr6MnO8", "space_group": "Fm-3m", "property": "electric field gradients and quadrupole couplings", "method": {"name": "r²SCAN+U (U = 1.7 eV on Mn)", "program": "dft", "known_error": "In our tests on 74 crystals, none a known magnet or with a U, 83 quadrupole couplings lay typically 10% from the measured ones, but small ones can be far off, and in four salts with nearly degenerate d orbitals Fe's Mössbauer splittings were mostly 1.6 to 3 times too large."}, "notes": ["The gradients are for atoms at rest. Vzz is the tensor's principal value of largest size. A coupling is the size of eQVzz/h, for the isotope's tabulated quadrupole moment Q (Stone, IAEA, INDC(NDS)-0833, 2021). A site's number counts its element's sites in the structure's order.", "The gradients are those of the magnetic state, whose order, uneven filling of the orbitals or slight distortion can give a site a gradient or an asymmetry that the structure's symmetry forbids. Where it makes a site's atoms differ, the largest is given. An NQR line leaves out the hyperfine field of that order, which would split it.", "The remaining notes are on the crystal's structure and ground state.", "In our tests on oxides, the gap in r²SCAN with a U missed measured ones by 0.5 eV on average, and was about as often too wide as too narrow.", "r²SCAN+U can choose the wrong magnetic order, or give one to a crystal that really has none."], "structure": {"cell": {"a": 9.996}, "sites": [["Sr", "24d", 0, 0.25, 0.25], ["Mn", "4a", 0, 0, 0], ["O", "8c", 0.25, 0.25, 0.25], ["O", "24e", 0.201, 0, 0]], "relaxed_in": "r²SCAN+U (U = 1.7 eV on Mn)", "starting_structure": "a guess, made by putting other elements into another crystal's structure, and relaxing or resizing it with learned potentials"}, "values": {"sites": {"Sr": {"Vzz_1e21_V_per_m2": 11.9, "asymmetry": 0.58, "isotope": "87Sr", "quadrupole_coupling_size_MHz": 87.9, "highest_NQR_line_MHz": 14.2}, "Mn": {"Vzz_1e21_V_per_m2": 0.0}, "O1": {"Vzz_1e21_V_per_m2": 0.0}, "O2": {"Vzz_1e21_V_per_m2": 8.98, "asymmetry": 0.0, "Vzz_axis": "along ⟨100⟩ (towards a neighbouring Mn)", "isotope": "17O", "quadrupole_coupling_size_MHz": 5.56, "highest_NQR_line_MHz": 1.67}}}, "ground_state": {"method": "r²SCAN+U", "program": "dft", "energy_above_hull_meV_per_atom": 98, "magnetic_order": "antiferromagnetic"}, "notes_on_the_results": {"notes": ["By Löwdin's projections, O2's p orbital along the axis of Vzz holds 1.53 electrons, and the two across it 1.73 each on average. These counts move charge from anions to cations, so they compare only between sites with like neighbours, and to about 0.03 electron. In our tests an imbalance of under 0.2 electron followed the gradient poorly.", "The remaining notes are on the crystal's structure and ground state.", "The spins lie 7.1 Å or more apart and hardly couple, so they would be paramagnetic at all but the lowest temperatures."]}, "run_times": {"this_property": ["r²SCAN+U single point with electric field gradients (30 atoms, 108 k-points, spin-polarised): 43 s on 16 vCPUs (AMD EPYC).", "r²SCAN+U single point (30 atoms, 108 k-points, spin-polarised): 37 s on 16 vCPUs (AMD EPYC).", "Together these used 21 vCPU-minutes."]}}